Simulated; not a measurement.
{"property": "hyperfine couplings of a paramagnetic defect, as ESR and ENDOR would see them", "host": "wurtzite GaN", "formula": "GaN", "defect": "Ca on a site of Ga next to Fe on a site of Ga", "symbol": "Ca_Ga–Fe_Ga", "charge": -1, "spin_S": "5/2", "method": "Every coupling is calculated by DFT, and not measured, in the plane-wave PAW program VASP 6.6.1 (a patched build), with the tensors as in Szász, Hornos, Marsman and Gali (Phys. Rev. B 88, 075202). Each is under its method's name: the screened hybrid HSE06; DD-PBE0, an unscreened hybrid with a share of 1/ε∞ = 0.184 of exact exchange (with ε∞ from r²SCAN in our DFT code); the meta-GGA r²SCAN; or the GGA PBEsol. With less exact exchange a trapped carrier tends to spread further. The cell has 156 sites, on r²SCAN's lattice from our DFT code, with the Γ point alone, a cutoff of 405 eV and the PAW files Ca_sv_GW, Fe_pv, Ga_d_GW and N. The starting structure and the spin came from an earlier search over sites, shapes and spins, in r²SCAN and HSE06 in our DFT code. HSE06 relaxed it at that spin, aiming at forces under 0.05 eV/Å. Each method was then made self-consistent at that one structure and spin, from HSE06's orbitals. To show the one k-point's error, which is probably smaller in the hybrids, PBEsol was also run on a 2×2×2 Monkhorst–Pack mesh. The contact term includes VASP's perturbative term for the core's polarisation at Fe and N, which VASP finds with a GGA's potential in every method. It leaves out the frozen core's polarisation at Ca and Ga. No zero-field splitting is given, since this method can't give one for spins on heavier atoms or on separate anions. The calculation is scalar-relativistic, with no spin–orbit coupling, and so has no g shift and no orbital term. It has no vibrations either. Nuclear spins, moments and abundances are from EasySpin's table, after Stone (IAEA INDC(NDS)-0658 and 0650).", "lab_check": "For transition-metal guests' own nuclei, the method missed its check against 28 measured couplings: HSE06's median error in a coupling's size was 39%, with 8 within 30%. DD-PBE0's was 39%, r²SCAN's 51% and PBEsol's 48%. Even the 16 d³ and d⁵ ions of V to Fe, which have little orbital moment, were all too small in size in HSE06, by 30 to 57%. The 5 d⁷ and d⁸ ions of Co, Ni and Cu, whose orbital term is left out, were all too large, by 15 to 216%. For nuclei other than transition-metal guests' own, the method passed its check against 73 measured couplings of 45 centres: HSE06's median error in a coupling's size was 7%, with 65 within 30%. DD-PBE0's was 7%, r²SCAN's 10% and PBEsol's 19%. HSE06's median error in 16 measured quadrupole couplings' sizes was 8%, and 58 of 71 centres had the point group of their source's model. Signs weren't checked, and many of the measured values were read from abstracts or from others' tables. Another 8 measured centres have no finished calculation.", "known_error": "In tests in HSE06 on a few centres, the largest coupling of the atom with the most spin changed by up to 7% in a cell twice as large (5 centres, in SiC, AlN, Si₃N₄ and HfO₂), by up to 3% with a higher cutoff and finer grids (9 centres), and by under 1% when relaxed further (10). In the first two of those tests, weaker couplings changed by up to 11% and 6%. All of those were at the Γ point. For five more centres in smaller cells of InGaZnO₄, In₂O₃ and ZnO, three of them at a mean-value point, the higher cutoff and finer grids changed none by over 4%. In narrower gaps the spin reaches further, and the errors are larger: for Se⁺ in Si, in PBEsol, 512 sites on a mesh changed the nearest Si's coupling by about 20%, and a weaker one by over a factor of two. Each PAW file was tested on a few small radicals or free ions, against all-electron X2C in PySCF in the same functional, with the coupling's operator by our own code. Each isotope below has VASP's error in a for the worst test with s-like spin, and for the worst with pure p or d spin, whose a comes from polarisation alone, where there was such a test. Those errors are percentages of the all-electron HSE06 value, and a positive one lies on the side away from zero. With p or d spin, much of r²SCAN's and PBEsol's difference from HSE06 in a is this error in the core's treatment, so b and the atoms' spins compare the functionals more fairly. The field gradients weren't tested in that way. Quadrupole couplings of B, Zn, Ga, Ge and In may be somewhat off. Searching 61 defects again, with three times the random moves, found a lower state at 7 of their 183 stable charges (4%).", "definitions": "Couplings are for H = S·A·I, with the state's whole spin S, and include the sign of the isotope's magnetic moment. The isotropic part a is the contact term. The axial part b is half of the dipolar principal value of largest size, so an axial tensor has a + 2b along its axis and a − b across it. At g = 2, 28.0 MHz splits a line by 1 mT. Vzz is the electric field gradient's principal value of largest size, and η is |Vxx − Vyy|/|Vzz|. In the methods other than HSE06, b and Vzz are from the principal values whose axes lie nearest to HSE06's. An atom's spin is the net spin, in electrons, of all the space that is nearer to it than to any other atom, so a vacancy's is shared among its neighbours. The parts by angular momentum are those within its PAW sphere, which misses much of a diffuse orbital and can take in some of a neighbour's. Places are in Å from the defect's middle. They and the axes are in the Cartesian frame of the primitive cell below. A small v is a vacancy.", "notes": ["Spin lies in the d shell of Fe. Except in high-spin d⁵ and octahedral d³, the missing orbital term can change its couplings by up to a factor of three, or even their sign."], "structure_in_HSE06": {"in_words": "One Ca lies on a 4-fold site of Ga, with 4 N at 2.22 to 2.24 Å. One Fe lies on a 4-fold site of Ga, with 4 N at 1.89 to 2.00 Å. Those two atoms are 3.17 Å apart.", "atoms_as_element_x_y_z_spin": ["Ca 0.81 -0.47 1.28 0.01", "Fe -0.81 0.47 -1.28 4.09", "N -1.03 0.59 0.60 0.24", "N -0.77 2.33 -1.91 0.15", "N -2.41 -0.50 -1.91 0.15", "N 0.86 -0.49 -1.83 0.14", "N 2.66 0.57 0.62 0.00", "N 0.83 -2.59 0.63 0.00", "N 0.82 -0.48 3.52 0.00"]}, "spin_on_all_atoms_by_element": {"HSE06": {"Ca": 0.01, "Fe": 4.09, "Ga": 0.11, "N": 0.79}, "DD-PBE0": {"Ca": 0.01, "Fe": 4.03, "Ga": 0.12, "N": 0.84}, "r²SCAN": {"Ca": 0.01, "Fe": 3.95, "Ga": 0.13, "N": 0.91}, "PBEsol": {"Ca": 0.02, "Fe": 3.77, "Ga": 0.18, "N": 1.03}, "PBEsol on the mesh": {"Ca": 0.02, "Fe": 3.78, "Ga": 0.18, "N": 1.02}}, "isotopes": {"⁵⁷Fe": {"I": "1/2", "γ/2π_MHz/T": 1.379, "natural_abundance_percent": 2.119, "tests_on_radicals": {"with pure d spin": {"all_electron_a_in_HSE06_MHz": -40.0, "VASP's_error_percent": {"HSE06": -3, "r²SCAN": 23, "PBEsol": 2}}}}, "⁴³Ca": {"I": "7/2", "γ/2π_MHz/T": -2.869, "Q_barn": -0.0408, "natural_abundance_percent": 0.135, "tests_on_radicals": {"with s-like spin": {"all_electron_a_in_HSE06_MHz": -299, "VASP's_error_percent": {"HSE06": 2, "r²SCAN": 3, "PBEsol": 3}}, "VASP's_error_in_b_in_HSE06_percent": -3}}, "⁶⁹Ga": {"I": "3/2", "γ/2π_MHz/T": 10.248, "Q_barn": 0.171, "natural_abundance_percent": 60.108, "tests_on_radicals": {"with s-like spin": {"all_electron_a_in_HSE06_MHz": 1783, "VASP's_error_percent": {"HSE06": -1, "r²SCAN": -3, "PBEsol": 0}}, "with pure p spin": {"all_electron_a_in_HSE06_MHz": -310, "VASP's_error_percent": {"HSE06": 22, "r²SCAN": 31, "PBEsol": 5}}, "VASP's_error_in_b_in_HSE06_percent": -2}}, "¹⁴N": {"I": "1", "γ/2π_MHz/T": 3.078, "Q_barn": 0.02044, "natural_abundance_percent": 99.632, "tests_on_radicals": {"with s-like spin": {"all_electron_a_in_HSE06_MHz": 127, "VASP's_error_percent": {"HSE06": 2, "r²SCAN": 13, "PBEsol": 5}}, "with pure p spin": {"all_electron_a_in_HSE06_MHz": 26.2, "VASP's_error_percent": {"HSE06": 6, "r²SCAN": 67, "PBEsol": 22}}, "VASP's_error_in_b_in_HSE06_percent": 3}}}, "about_the_shells": "No symmetry was imposed on the runs. The approximate point group has those of the crystal's operations that keep the nearby atoms within 0.07 Å (0.2 Å in a flexible network, if its bonds match), and the main spins and their couplings within 15%, in HSE06 or on a mesh if one was run. Spins and tensors are averaged over it, since the supercell and its k-point often have less symmetry than the defect. Where they split like nuclei by more than that, the group found is too low. A shell is the nuclei of one element that lie about as far from the defect's middle and whose principal values match within about 5% of the largest, by symmetry or by chance. Its values are their mean, and its place, neighbours and axis are those of one of them. Only the defect's own atoms, those with the most spin and the most strongly coupled are given, and none that lies nearly as close to the defect's image in the next cell. The values are for one frozen structure, whose spin can be gathered on fewer atoms than ESR finds. A real centre that hops or tunnels between like distortions shows their average, and one on another of the host's sites may differ.", "approximate_point_group": "Cs", "shells": [{"nucleus": "⁵⁷Fe", "count": 1, "role": "the defect's own and the one with the most spin in HSE06", "place_Å": "-0.81 0.47 -1.28", "neighbours": "4 N at 1.89 to 2.00 Å", "spin_on_each_atom": {"HSE06": 4.095, "DD-PBE0": 4.025, "r²SCAN": 3.95, "PBEsol": 3.775, "PBEsol on the mesh": 3.776}, "spin_in_its_sphere_in_HSE06": {"s": 0.017, "p": 0.089, "d": 3.9}, "isotropic_a_MHz": {"HSE06": -15.2, "DD-PBE0": -14.3, "r²SCAN": -10.7, "PBEsol": -11.2, "PBEsol on the mesh": -11.1}, "core's_part_of_a_in_HSE06_MHz": -27.0, "axial_b_MHz": {"HSE06": -0.3, "DD-PBE0": -0.31, "r²SCAN": -0.31, "PBEsol": -0.34, "PBEsol on the mesh": -0.34}, "principal_values_in_HSE06_MHz": [-15.7, -15.0, -14.7], "axis_of_b_in_HSE06": "0.83 -0.48 -0.27"}, {"nucleus": "⁴³Ca", "count": 1, "role": "the defect's own", "place_Å": "0.81 -0.47 1.28", "from_the_nearest_atom_with_the_most_spin_Å": 3.17, "neighbours": "4 N at 2.22 to 2.24 Å", "spin_on_each_atom": {"HSE06": 0.011, "DD-PBE0": 0.013, "r²SCAN": 0.014, "PBEsol": 0.021, "PBEsol on the mesh": 0.021}, "spin_in_its_sphere_in_HSE06": {"s": 0.001, "p": 0.001, "d": 0.008}, "isotropic_a_MHz": {"HSE06": -0.55, "DD-PBE0": -0.65, "r²SCAN": -0.74, "PBEsol": -0.96, "PBEsol on the mesh": -1.03}, "axial_b_MHz": {"HSE06": -0.17, "DD-PBE0": -0.18, "r²SCAN": -0.18, "PBEsol": -0.22, "PBEsol on the mesh": -0.22}, "principal_values_in_HSE06_MHz": [-0.89, -0.49, -0.26], "axis_of_b_in_HSE06": "0.85 -0.49 0.16", "quadrupole_coupling_eQVzz/h_MHz": {"HSE06": -0.51, "DD-PBE0": -0.47, "r²SCAN": -0.44, "PBEsol": -0.32, "PBEsol on the mesh": -0.33}, "η_in_HSE06": 0.61}, {"nucleus": "⁶⁹Ga", "count": 2, "place_Å": "-0.81 2.32 1.34", "from_the_nearest_atom_with_the_most_spin_Å": 3.21, "neighbours": "4 N at 1.90 to 1.96 Å", "spin_on_each_atom": {"HSE06": 0.015, "DD-PBE0": 0.017, "r²SCAN": 0.017, "PBEsol": 0.022, "PBEsol on the mesh": 0.022}, "spin_in_its_sphere_in_HSE06": {"s": 0.003, "p": 0.009, "d": 0.005}, "isotropic_a_MHz": {"HSE06": 9.05, "DD-PBE0": 9.91, "r²SCAN": 10.9, "PBEsol": 13.5, "PBEsol on the mesh": 14.1}, "axial_b_MHz": {"HSE06": 1.48, "DD-PBE0": 1.57, "r²SCAN": 1.6, "PBEsol": 1.85, "PBEsol on the mesh": 1.84}, "principal_values_in_HSE06_MHz": [12.0, 7.85, 7.28], "axis_of_b_in_HSE06": "0.10 0.92 0.37", "quadrupole_coupling_eQVzz/h_MHz": {"HSE06": -10.1, "DD-PBE0": -9.83, "r²SCAN": -9.45, "PBEsol": -8.86, "PBEsol on the mesh": -8.93}, "η_in_HSE06": 0.84}, {"nucleus": "⁶⁹Ga", "count": 2, "place_Å": "2.48 0.46 -1.26", "from_the_nearest_atom_with_the_most_spin_Å": 3.29, "neighbours": "4 N at 1.89 to 1.97 Å", "spin_on_each_atom": {"HSE06": 0.008, "DD-PBE0": 0.008, "r²SCAN": 0.009, "PBEsol": 0.012, "PBEsol on the mesh": 0.012}, "spin_in_its_sphere_in_HSE06": {"s": 0.002, "p": 0.003, "d": 0.003}, "isotropic_a_MHz": {"HSE06": 6.87, "DD-PBE0": 7.63, "r²SCAN": 8.38, "PBEsol": 10.9, "PBEsol on the mesh": 11.7}, "axial_b_MHz": {"HSE06": 0.83, "DD-PBE0": 0.86, "r²SCAN": 0.87, "PBEsol": 0.99, "PBEsol on the mesh": 0.98}, "principal_values_in_HSE06_MHz": [8.52, 6.35, 5.73], "axis_of_b_in_HSE06": "0.90 0.35 0.25", "quadrupole_coupling_eQVzz/h_MHz": {"HSE06": -11.4, "DD-PBE0": -11.3, "r²SCAN": -10.9, "PBEsol": -10.9, "PBEsol on the mesh": -10.8}, "η_in_HSE06": 0.46}, {"nucleus": "⁶⁹Ga", "count": 2, "place_Å": "-0.75 2.29 -3.85", "from_the_nearest_atom_with_the_most_spin_Å": 3.15, "neighbours": "4 N at 1.94 to 1.95 Å", "spin_on_each_atom": {"HSE06": 0.008, "DD-PBE0": 0.009, "r²SCAN": 0.009, "PBEsol": 0.012, "PBEsol on the mesh": 0.012}, "spin_in_its_sphere_in_HSE06": {"s": 0.002, "p": 0.004, "d": 0.003}, "isotropic_a_MHz": {"HSE06": 6.3, "DD-PBE0": 7.0, "r²SCAN": 7.45, "PBEsol": 10.1, "PBEsol on the mesh": 10.2}, "axial_b_MHz": {"HSE06": 0.86, "DD-PBE0": 0.9, "r²SCAN": 0.89, "PBEsol": 1.05, "PBEsol on the mesh": 1.05}, "principal_values_in_HSE06_MHz": [8.02, 5.84, 5.03], "axis_of_b_in_HSE06": "-0.01 -0.11 0.99", "quadrupole_coupling_eQVzz/h_MHz": {"HSE06": -1.51, "DD-PBE0": -1.5, "r²SCAN": -1.52, "PBEsol": -1.5, "PBEsol on the mesh": -1.46}, "η_in_HSE06": 0.54}, {"nucleus": "⁶⁹Ga", "count": 2, "place_Å": "0.83 3.20 -1.24", "from_the_nearest_atom_with_the_most_spin_Å": 3.19, "neighbours": "4 N at 1.94 to 1.96 Å", "spin_on_each_atom": {"HSE06": 0.009, "DD-PBE0": 0.01, "r²SCAN": 0.01, "PBEsol": 0.014, "PBEsol on the mesh": 0.014}, "spin_in_its_sphere_in_HSE06": {"s": 0.002, "p": 0.004, "d": 0.004}, "isotropic_a_MHz": {"HSE06": 5.93, "DD-PBE0": 6.64, "r²SCAN": 7.02, "PBEsol": 9.55, "PBEsol on the mesh": 10.6}, "axial_b_MHz": {"HSE06": 0.91, "DD-PBE0": 0.96, "r²SCAN": 0.96, "PBEsol": 1.12, "PBEsol on the mesh": 1.1}, "principal_values_in_HSE06_MHz": [7.75, 5.43, 4.62], "axis_of_b_in_HSE06": "0.78 0.54 0.30", "quadrupole_coupling_eQVzz/h_MHz": {"HSE06": -2.53, "DD-PBE0": -2.53, "r²SCAN": -2.58, "PBEsol": -2.57, "PBEsol on the mesh": -2.58}, "η_in_HSE06": 0.44}, {"nucleus": "¹⁴N", "count": 1, "place_Å": "-1.03 0.59 0.60", "from_the_nearest_atom_with_the_most_spin_Å": 1.89, "neighbours": "1 Fe at 1.89 Å, 2 Ga at 1.89 to 1.90 Å and 1 Ca at 2.23 Å", "spin_on_each_atom": {"HSE06": 0.244, "DD-PBE0": 0.258, "r²SCAN": 0.271, "PBEsol": 0.298, "PBEsol on the mesh": 0.298}, "spin_in_its_sphere_in_HSE06": {"s": 0.013, "p": 0.153}, "isotropic_a_MHz": {"HSE06": 6.24, "DD-PBE0": 6.06, "r²SCAN": 7.74, "PBEsol": 5.45, "PBEsol on the mesh": 5.49}, "core's_part_of_a_in_HSE06_MHz": -2.33, "axial_b_MHz": {"HSE06": -0.9, "DD-PBE0": -0.93, "r²SCAN": -0.95, "PBEsol": -0.93, "PBEsol on the mesh": -0.94}, "principal_values_in_HSE06_MHz": [7.7, 6.6, 4.44], "axis_of_b_in_HSE06": "0.50 0.87 0.00", "quadrupole_coupling_eQVzz/h_MHz": {"HSE06": -1.9, "DD-PBE0": -1.86, "r²SCAN": -1.87, "PBEsol": -1.71, "PBEsol on the mesh": -1.71}, "η_in_HSE06": 0.54}, {"nucleus": "⁶⁹Ga", "count": 1, "place_Å": "0.84 -0.48 -3.80", "from_the_nearest_atom_with_the_most_spin_Å": 3.16, "neighbours": "4 N at 1.95 to 1.96 Å", "spin_on_each_atom": {"HSE06": 0.007, "DD-PBE0": 0.008, "r²SCAN": 0.009, "PBEsol": 0.012, "PBEsol on the mesh": 0.012}, "spin_in_its_sphere_in_HSE06": {"s": 0.002, "p": 0.003, "d": 0.003}, "isotropic_a_MHz": {"HSE06": 6.0, "DD-PBE0": 6.75, "r²SCAN": 7.5, "PBEsol": 10.2, "PBEsol on the mesh": 10.5}, "axial_b_MHz": {"HSE06": 0.83, "DD-PBE0": 0.86, "r²SCAN": 0.85, "PBEsol": 0.99, "PBEsol on the mesh": 0.98}, "principal_values_in_HSE06_MHz": [7.65, 5.56, 4.78], "axis_of_b_in_HSE06": "-0.13 0.08 0.99", "quadrupole_coupling_eQVzz/h_MHz": {"HSE06": 1.28, "DD-PBE0": 1.34, "r²SCAN": 1.51, "PBEsol": 1.63, "PBEsol on the mesh": 1.81}, "η_in_HSE06": 0.07}], "agreement_between_methods": {"about": "Each is against HSE06. The overlap is 1 − Σ|s − s′|/Σ(|s| + |s′|) over all atoms, and is 1 where their spins are the same. The counts and the mean are over the shells above that have a principal value of 5 MHz or more in HSE06, and the mean is of the changes' sizes, in the principal value whose axis lies nearest to that of HSE06's largest.", "DD-PBE0": {"overlap_of_the_atoms'_spins": 0.99, "shells_with_the_same_sign_of_a": "7 of 7", "same_strongest_shell": true, "mean_change_in_the_largest_principal_value_percent": 8}, "r²SCAN": {"overlap_of_the_atoms'_spins": 0.97, "shells_with_the_same_sign_of_a": "7 of 7", "same_strongest_shell": false, "mean_change_in_the_largest_principal_value_percent": 19}, "PBEsol": {"overlap_of_the_atoms'_spins": 0.94, "shells_with_the_same_sign_of_a": "7 of 7", "same_strongest_shell": false, "mean_change_in_the_largest_principal_value_percent": 42}}, "host_crystal": {"space_group": "P6_3mc", "primitive_cell_Å": ["3.1839 0.0000 0.0000", "-1.5920 2.7574 0.0000", "0.0000 0.0000 5.1846"], "supercell_matrix": [[3, -1, 1], [-2, -3, 2], [1, -2, -2]], "nearest_image_Å": 12.6}, "run_times": ["a rough start in PBEsol or PBEsol+U, an HSE06 relaxation, and the couplings in HSE06 and then in the three other methods, and in PBEsol on a mesh, in VASP (156 atoms): 6,951 s on 32 vCPUs (AMD EPYC)."]}